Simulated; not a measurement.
{"title": "On amorphous SiO₂ with 4.1 F per nm², one Si atom takes 1 C₂H₅ in exchange for the surface's halide", "sort": "ligand exchange", "process": "A model of a step in thermal atomic layer etching. Materials and reagents are varied systematically, so this pair needn't be a known or workable etch.", "surface": "amorphous SiO₂ with 4.1 F per nm². The reacting atom is one of the top Si atoms, chosen for its bonds to F. It starts with 3 O and 1 F as neighbours, of which 1 F is terminal.", "notation": "Each energy is that of its equation's right side less the left, so it's negative where energy is released. What isn't in square brackets is a gas.", "series": [{"series": "On fluorides and fluorinated surfaces, a metal atom takes 1 C₂H₅ in exchange for the surface's halide", "what_changes": "the surface", "here": "amorphous SiO₂ with 4.1 F per nm²"}, {"series": "On amorphous SiO₂ with 4.1 F per nm², one Si atom takes 1 of an anionic ligand in exchange for the surface's halide", "what_changes": "the ligand", "here": "C₂H₅"}], "method": {"slab": "The slab was cut from a glass that the learned potential PET-MAD-S 1.6 quenched from the melt, and that r²SCAN+rVV10 relaxed to zero stress. Its lower part is held, and the cut bonds there are capped with H or OH. That potential chose which silanols to condense, and annealed the top, and r²SCAN+rVV10 then chose among several forms. F took the place of every silanol's OH, and one Si bears two. A search with that potential then led to a lower form of its top, which DFT confirmed and relaxed. For this record DFT relaxed all but the 43 held atoms of the slab's 95 (Si₂₉H₆O₅₄F₆), in a periodic cell of 12.05 by 12.04 Å at 91° (1.45 nm²) that is 30 Å high.", "dft": "Plane-wave PAW DFT in our DFT code, with a cutoff of 570 eV (around which the plane waves fade out), the Γ point alone, Gaussian smearing of 0.02 eV and a dipole correction. Each gas is one molecule in a box, at the same cutoff. Structures were converged on r²SCAN+rVV10's own forces, to 0.03 eV/Å unless a doubt says otherwise, by our optimiser, in which a learned potential only chooses the next point. Each energy is then a single point with a search for lower electronic states, magnetic ones included. The values in HSE06-D3(BJ), rev-vdW-DF2, RPBE and ωB97M-V are such single points on r²SCAN+rVV10's structures, and not those methods' own minima or saddles. RPBE has no dispersion term, so can put a state that dispersion binds, as it does a large adsorbed molecule, far too high.", "search": "Each changed surface was searched with the potential PET-MAD-S 1.6, learned from r²SCAN without spin, with D3(BJ) added, in 144 relaxations from random starts, short hot dynamics, ligands placed anew and hops of anions. Only forms in which every ligand is whole and bonded to the reacting atom, and no other metal atom has moved by over 1.6 Å, were counted. Molecules' shapes and spins were searched with the learned potential OrbMol-v2. DFT relaxed the lowest one or few of each, and its own lowest is given. A lower form may exist."}, "known_errors": ["This sort missed our check against the temperatures at which chlorosilanes and TiCl₄ begin to etch fluoride powders, which tests only an order. Over 17 cases, the energy of an atom's whole removal from one flat face in r²SCAN+rVV10 put 28 of 38 like pairs (74%) in the measured order, where the mark was 75% and chance gives 50%. Those cases rest on seven slabs, and no other ligand or sort of surface was tested.", "A search with twice the effort and another seed led DFT to a form of one of the changed surfaces over 0.1 eV lower in 11 of 46 repeated cases (by up to 1.33 eV). Those repeats were made without any deeper search. On halides, slabs with 1.5 to 2.1 times the atoms changed 12 cases' energies by 0.076 eV on average (2.1% of their mean size), and by at most 0.22. VASP, on the same structures and where it found the same total moments, changed 26 cases' energies by 0.035 eV on average (1.3% of their mean size), and by at most 0.18. A finer k-mesh changed 24 cases' energies by 0.007 eV on average (0.2% of their mean size), and by at most 0.08.", "With two or more ligands on the atom, one search alone can miss a far lower form. ", "Molecules and crystals passed our check of the changes between like cases, against measured or tabulated enthalpies, which include the vibrations that these energies lack. r²SCAN+rVV10's mean errors, with their shares of the enthalpies' mean size, were 0.17 eV (5%) for 19 sublimations of halides, 0.10 eV (9%) for 13 gaseous dimers and adducts, 0.31 eV (33%) for 9 gas reactions that each exchange two to four F for Cl (half of it from InF₃ alone) and 0.33 eV (35%) for 4 reactions that form gaseous acetylacetonates. In the first two groups its values mostly lie above the enthalpies. On r²SCAN+rVV10's structures the four shares were 4, 8, 50 and 52% in HSE06-D3(BJ); 11, 10, 39 and 46% in rev-vdW-DF2; 43, 42, 41 and 53% in RPBE; 4, 5, 35 and 24% in ωB97M-V.", "Energies are electronic ones, extrapolated to no smearing, with no zero-point, thermal or entropy terms and no spin–orbit coupling. They hold for this slab and coverage, and the slab's size wasn't varied for this case.", "These are differences between minima. No barrier was calculated, nor any decomposition of the ligands, and each gas is the one written molecule, though some would condense or form larger ones."], "values": [{"quantity": "energy to take up the last ligand from its acid", "definition": "[the starting surface] + C₂H₆ → [the surface with 1 C₂H₅ on its Si atom and 1 F fewer] + HF", "eV": {"r²SCAN+rVV10": 1.48, "HSE06-D3(BJ)": 1.3, "rev-vdW-DF2": 1.33, "RPBE": 1.44, "ωB97M-V": 1.38}, "agreement": "The 4 methods with dispersion agree on the sign, and span 0.18 eV, or 12% of r²SCAN+rVV10's value. RPBE, without dispersion, has the same sign as r²SCAN+rVV10."}], "states": {"about": "All of these are r²SCAN+rVV10's, unless a key names another method. An atom's number is its place in the cell, and a bonded neighbour is any atom within about 1.3 times the sum of the covalent radii. A slab's gap and edges are those of the whole thin slab at its k-points, surface states and underside included, so they aren't the material's own. The dipole is the whole cell's, and is positive where its positive end is on top. Numbers differ from state to state. Positions are those of the reacting atom, its ligands and their bonded neighbours, or of the atoms around a vacancy, with the vacuum along +z.", "each": [{"state": "the starting surface", "formula": "Si₂₉H₆O₅₄F₆", "bonded_neighbours_Å": {"Si75": "F90 1.56, O89 1.61, O80 1.61, O73 1.61"}, "bonds_that_tie_it_to_the_surface_Å": {"Si75": [1.61, 1.61, 1.61]}, "bader_charges_e": {"Si75": 3.37}, "gap_eV": {"r²SCAN+rVV10": 6.57, "HSE06-D3(BJ)": 7.71}, "band_edges_from_the_vacuum_eV": {"r²SCAN+rVV10": {"highest_filled": -9.01, "lowest_empty": -2.44}, "HSE06-D3(BJ)": {"highest_filled": -9.99, "lowest_empty": -2.28}}, "dipole_e_Å": -1.03, "positions_Å": "O73 2.73 8.65 15.10; Si75 1.74 7.45 15.52; O80 0.31 8.04 15.96; O89 1.54 6.39 14.32; F90 2.35 6.68 16.74"}, {"state": "the surface with 1 C₂H₅ on its Si atom and 1 F fewer", "formula": "Si₂₉C₂H₁₁O₅₄F₅", "other_starts_relaxed_by_dft_lie_higher_by_eV": [0.0, 0.16], "bonded_neighbours_Å": {"Si75": "O89 1.63, O80 1.63, O73 1.64, C95 1.83"}, "bonds_that_tie_it_to_the_surface_Å": {"Si75": [1.63, 1.63, 1.64]}, "ligands'_bonds_to_metal_atoms_Å": ["C₂H₅: C95–Si75 1.83"], "rise_from_its_starting_place_Å": 0.07, "bader_charges_e": {"Si75": 3.25, "C95": -0.76, "sum over the ligands": -0.69}, "gap_eV": {"r²SCAN+rVV10": 6.1, "HSE06-D3(BJ)": 7.0}, "band_edges_from_the_vacuum_eV": {"r²SCAN+rVV10": {"highest_filled": -8.11, "lowest_empty": -2.0}, "HSE06-D3(BJ)": {"highest_filled": -8.83, "lowest_empty": -1.83}}, "dipole_e_Å": -0.67, "positions_Å": "O73 2.77 8.59 15.14; Si75 1.77 7.38 15.59; O80 0.33 8.04 15.97; O89 1.52 6.39 14.32; C95 2.44 6.41 17.00; C96 3.67 5.56 16.63; H97 1.63 5.77 17.37; H98 2.68 7.09 17.82; H99 4.51 6.18 16.31; H100 3.44 4.86 15.83; H101 4.01 4.98 17.49"}, {"state": "C₂H₆", "formula": "C₂H₆", "bonded_neighbours_Å": {"H1": "C2 1.09"}, "bader_charges_e": {"H1": -0.02, "C2": 0.06}}, {"state": "HF", "formula": "HF", "bonded_neighbours_Å": {"H1": "F2 0.92"}, "bader_charges_e": {"H1": 0.72, "F2": -0.72}}]}, "notes_on_the_results": {"doubts": ["This is one patch of 1.5 nm² of one glass, whose sites differ from each other and from other patches'. It has strained small rings, and hollows about 5 Å deep. Its highest filled level lies at its back."]}, "run_times": ["r²SCAN+rVV10 relaxation in our DFT code, with the learned potential PET-MAD choosing the steps, 4 runs (95 to 101 atoms): 55 to 158 s each on 16 vCPUs (AMD EPYC, Intel Xeon).", "r²SCAN+rVV10 single point in our DFT code, with a search for lower electronic states, 4 runs (95 to 101 atoms): 63 to 166 s each on 16 vCPUs (AMD EPYC, Intel Xeon, Intel Xeon 6975P-C).", "search for low forms with the learned potential PET-MAD and D3(BJ) (95 atoms): 1,402 s on 32 vCPUs (Intel Xeon).", "rev-vdW-DF2 single point in our DFT code, with a search for lower electronic states, 2 runs (95 to 101 atoms): 49 to 52 s each on 16 vCPUs (AMD EPYC).", "RPBE single point in our DFT code, with a search for lower electronic states, 2 runs (95 to 101 atoms): 36 to 48 s each on 16 vCPUs (AMD EPYC, Intel Xeon).", "HSE06-D3(BJ) single point in our DFT code, with a search for lower electronic states (95 atoms): 13 s on one H200.", "ωB97M-V single point in our DFT code, with a search for lower electronic states (95 atoms): 22 s on one H200.", "search for low forms with the learned potential PET-MAD and D3(BJ) (101 atoms): 1,511 s on 16 vCPUs (AMD EPYC).", "HSE06-D3(BJ) single point in our DFT code, with a search for lower electronic states (101 atoms): 268 s on 16 vCPUs (Intel Xeon).", "ωB97M-V single point in our DFT code, with a search for lower electronic states (101 atoms): 800 s on 16 vCPUs (Intel Xeon).", "search for a molecule's low forms with the learned potential OrbMol-v2, 2 runs (2 to 8 atoms): 11 to 16 s each on 8 vCPUs (AMD EPYC, Intel Xeon).", "r²SCAN+rVV10 relaxation of a molecule in our DFT code, with the learned potential OrbMol-v2 choosing the steps, 2 runs (2 to 8 atoms): 12 to 14 s each on 16 vCPUs (AMD EPYC).", "r²SCAN+rVV10 single point of a molecule in our DFT code, with a search for lower electronic states, 2 runs (2 to 8 atoms): 32 to 37 s each on 8 vCPUs (AMD EPYC).", "rev-vdW-DF2 single point of a molecule in our DFT code, with a search for lower electronic states, 2 runs (2 to 8 atoms): 18 to 23 s each on 8 vCPUs (AMD EPYC).", "RPBE single point of a molecule in our DFT code, with a search for lower electronic states, 2 runs (2 to 8 atoms): 9 to 11 s each on 8 vCPUs (AMD EPYC).", "HSE06-D3(BJ) single point of a molecule in our DFT code, with a search for lower electronic states, 2 runs (2 to 8 atoms): 19 to 24 s each on 8 vCPUs (AMD EPYC).", "ωB97M-V single point of a molecule in our DFT code, with a search for lower electronic states, 2 runs (2 to 8 atoms): 65 to 66 s each on 8 vCPUs (AMD EPYC)."]}